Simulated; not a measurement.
{"formula": "HfCo4Ga", "space_group": "F-43m", "property": "magnetic ground state among collinear orders", "method": {"name": "r²SCAN", "program": "dft", "known_error": "On metals of V to Ni other than oxides and halides in our tests, it told rightly whether a magnet has a net moment or is an antiferromagnet in 82 of 96, made strong magnets' net moments 14% too large on average, and gave moments to 13 of 22 that have no magnetic order. Its competing phases and elements may have used any of our builds. Put on one zero, their energies agreed within 0.13 meV per atom in nine of ten, but about one magnetic run in fifty ended in another state."}, "notes": ["The moments are spins alone, and a site's is that within a sphere whose radius is about 0.4 of its atom's shortest bond.", "The values with spin–orbit coupling rest on a further run, with no atom moved and the spins started along c. All the others leave it out.", "Moments that are too large can reverse the polarisation's sign, as they do in iron.", "r²SCAN puts the magnetic metals Cr, Fe and Co too low in energy beside many of their compounds, so one that has been made can seem unstable, most of all where that element is among its competing phases.", "In our tests r²SCAN made most magnetic metals' net moments too large, a few by over half. A weak moment can be several times too large, and even a large one may not be real."], "caution": "Some of these results are doubtful; see the notes after them.", "values": {"magnetic_order": "ferromagnetic", "kind_of_order_is_decided_in_this_method": true, "net_moment_μB_per_formula_unit": 6.19, "magnetisation_T": 0.93, "site_moments_μB": {"Hf": -0.3, "Co": 1.75, "Ga": 0.03}, "spin_polarisation_at_fermi_level_percent": -29, "with_spin_orbit": {"sizes_of_spin_moments_μB": {"Hf": 0.3, "Co": 1.77}, "net_spin_moment_μB_per_formula_unit": 6.28}, "without_it_on_the_same_k_points": {"sizes_of_spin_moments_μB": {"Hf": 0.3, "Co": 1.78}, "net_spin_moment_μB_per_formula_unit": 6.3}, "list_of_orders": [{"order": "parallel spins", "energy_meV_per_magnetic_atom": 0}, {"order": "spins opposed in none of the Co–Co pairs at 2.39 Å and half at 2.40 Å", "energy_meV_per_magnetic_atom": 55}, {"order": "spins opposed in half of the Co–Co pairs at 2.39 Å and none at 2.40 Å", "energy_meV_per_magnetic_atom": 68}, {"order": "spins opposed in none of the Co–Co pairs at 2.39 Å and 2/3 at 2.40 Å", "energy_meV_per_magnetic_atom": 72}]}, "structure": {"cell": {"a": 6.773}, "sites": [["Hf", "4a", 0, 0, 0], ["Co", "16e", 0.6254, 0.6254, 0.6254], ["Ga", "4c", 0.25, 0.25, 0.25]], "relaxed_in": "r²SCAN", "starting_structure": "a calculated one from the Alexandria database"}, "ground_state": {"method": "r²SCAN", "program": "dft", "energy_above_hull_meV_per_atom": 102}, "notes_on_the_results": {"notes": ["By their coarse meshes of k-points, the list's energies can be several meV off.", "The polarisation is averaged over about 0.1 eV, and is negative since it favours the minority spin.", "The opposed moments on Hf are too small to count in the order's name, and over 0.5 μB they would make it ferrimagnetic.", "This is the lowest state found from nine collinear starts. The list's distances and energies, per Co, are from rougher runs with fewer k-points, on the structure relaxed from parallel spins. With the two compared states relaxed and with the full k-points, the best other state (spins opposed in half of the pairs at 2.39 Å and none at 2.40 Å) lies 43 meV per Co higher. The list leaves out further states, from +124 up.", "The best other state, which lay at +68 meV per Co in the rougher runs, has relaxed into a structure that differs from the ground state's by a strain of up to 2.2% and shifts of up to 0.07 Å. A start with parallel spins that is relaxed from there reaches no clearly lower form."]}}